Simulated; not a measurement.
{"material": "amorphous Si₅₀B₄₄P₆ oxide", "nominal_atomic_percent": {"B": 15.66, "O": 64.41, "P": 2.14, "Si": 17.79}, "how_its_cells_were_made": "The learned potential PET-MAD-S 1.6 cooled 6 melts of about 101 atoms (starting temperature 4000 to 4500 K) at 110 to 120 K/ps, with its pressure corrected to DFT's, to 45% of their starting temperature, and then to 300 K in a few ps. VASP, in r²SCAN+rVV10 without spin, then relaxed each glass's atoms and volume at 0 K. Springs kept the hot anions from pairing. So fast a quench leaves more disorder than a real glass has, and the composition may really crystallise or unmix.", "cell": "Number 3 of 6. One cell's values scatter about the glass's.", "atoms_in_the_cell": {"B": 16, "O": 65, "P": 2, "Si": 18}, "structure": {"method": "A learned potential's quench, last relaxed in r²SCAN+rVV10 by our DFT code.", "cubic_cell_side_angstrom": 11.178, "positions_angstrom": {"B": [[1.63, 0.85, 7.02], [8.14, 8.56, 2.07], [4.0, 4.71, 10.12], [1.95, 2.27, 9.03], [3.71, 10.04, 2.52], [8.65, 0.62, 5.24], [4.51, 1.23, 2.2], [0.22, 6.24, 4.48], [9.32, 6.81, 1.13], [0.34, 4.07, 9.22], [7.18, 7.98, 7.04], [10.03, 1.2, 9.67], [1.45, 9.61, 3.48], [9.2, 4.93, 9.43], [2.66, 6.48, 11.15], [4.64, 8.72, 9.7]], "O": [[1.17, 10.45, 4.49], [0.14, 5.35, 3.42], [8.07, 4.82, 5.96], [1.76, 6.76, 10.15], [8.04, 4.72, 8.64], [9.21, 6.28, 9.96], [0.42, 0.34, 6.67], [4.71, 0.5, 7.63], [0.44, 3.99, 10.65], [2.59, 2.29, 10.23], [9.16, 9.46, 2.06], [3.97, 3.01, 7.3], [8.56, 0.48, 6.61], [3.5, 8.05, 5.92], [5.43, 9.75, 9.33], [7.29, 5.92, 3.63], [5.07, 9.84, 5.06], [2.63, 1.09, 6.12], [2.94, 7.41, 0.94], [3.46, 8.49, 9.04], [9.08, 3.99, 3.71], [10.49, 9.23, 5.92], [5.07, 1.66, 5.29], [0.93, 9.08, 9.14], [8.13, 7.51, 1.16], [9.83, 0.26, 4.65], [0.04, 9.88, 0.35], [4.78, 3.61, 10.33], [3.4, 5.42, 6.32], [1.28, 3.38, 8.53], [10.52, 11.18, 9.38], [2.72, 9.31, 3.11], [4.05, 2.07, 1.22], [8.09, 8.02, 6.0], [5.06, 7.93, 10.74], [7.55, 7.77, 8.34], [4.59, 9.38, 1.71], [10.0, 7.3, 7.62], [9.13, 3.96, 10.68], [5.35, 7.35, 4.51], [3.37, 5.31, 11.17], [10.43, 4.62, 8.69], [5.39, 6.86, 1.97], [3.71, 0.21, 2.61], [9.53, 8.84, 9.75], [10.23, 6.78, 4.97], [5.84, 4.87, 7.2], [10.54, 3.38, 1.62], [0.43, 8.98, 2.83], [6.56, 3.48, 4.25], [1.45, 6.57, 4.99], [7.63, 1.09, 4.49], [7.08, 0.46, 8.77], [4.93, 0.97, 10.22], [5.71, 1.48, 2.77], [5.82, 8.13, 6.82], [3.83, 5.19, 8.85], [7.19, 8.54, 3.04], [7.25, 2.65, 7.25], [9.3, 5.54, 1.61], [1.88, 1.11, 8.35], [1.75, 7.14, 7.55], [9.23, 1.87, 8.81], [10.52, 7.45, 1.05], [10.41, 1.8, 10.9]], "P": [[4.96, 8.47, 5.53], [10.36, 3.32, 0.09]], "Si": [[1.98, 7.86, 8.98], [4.1, 2.21, 10.81], [5.51, 0.13, 8.97], [6.34, 7.15, 3.24], [8.02, 1.36, 7.85], [4.13, 1.56, 6.57], [2.51, 6.77, 6.19], [7.73, 4.57, 4.4], [6.25, 1.89, 4.23], [9.72, 7.83, 6.12], [10.87, 9.71, 9.95], [9.06, 7.52, 8.94], [4.5, 7.88, 1.08], [10.09, 4.63, 2.64], [7.34, 4.27, 7.31], [10.65, 8.98, 1.56], [4.27, 4.6, 7.41], [11.04, 10.66, 5.42]]}}, "density": {"method": "The volume that VASP's r²SCAN+rVV10 gave after the learned potential's quench.", "known_error": "It was 4% from the measured density (root mean square) in 45 oxide glasses and dense films.", "g_per_cm3": 2.12}, "thermal_conductivity": {"method": "Calculated by the harmonic theory of Allen and Feldman, in r²SCAN+rVV10 without spin, by our plane-wave PAW DFT code. That relaxed the cell's atoms again at its volume, to 0.003 eV/Å, and found its force constants by perturbation theory, at 500 eV and Γ. They were interpolated to 4×4×4 wavevectors, with the long-ranged forces of the Born charges. A mode's diffusivity sums its couplings to the others by the heat flux, and we gave that sum's delta function a Gaussian's standard deviation of 1.7 meV, which is four spacings of the lower half of the modes. The modes have Bose–Einstein statistics, and the structure is frozen at every temperature. Anharmonicity, the long free paths of sound waves, any electrons' heat and a film's interfaces are left out.", "known_error": "It usually reads low, and it failed its check on films. For about 55 bulk oxide glasses at room temperature, it gave a median 0.8 of the measured value, and 0.65 to 1.1 for eight in ten. About a quarter of those were measured as diffusivities, which we multiplied by our own heat capacities. For 19 oxide and nitride films the median was 0.8 too, but that range was 0.5 to 1.6, and it predicted the changes between one laboratory's films no better than assuming none. In–Zn and In–Ga–Zn oxides read 0.45 to 0.75, and no oxide of Hf or Zr could be checked. Other temperatures are nearly unchecked, and the cold values can be much lower still, as Si₃N₄'s was at 100 K.", "at_300_k_w_per_m_k": 0.74, "along_x_y_and_z_at_300_k_w_per_m_k": [0.826, 0.642, 0.752], "by_temperature_w_per_m_k": {"100 K": 0.377, "150 K": 0.513, "200 K": 0.61, "250 K": 0.683, "300 K": 0.74, "400 K": 0.823, "500 K": 0.879, "600 K": 0.919}}, "dielectric_response": {"method": "Perturbation theory in r²SCAN+rVV10 by our DFT code, on a shifted 2×2×2 mesh, with the ions' part from the harmonic modes at Γ. One soft mode can dominate that part in a cell.", "known_error": "These weren't themselves checked against measurements. In 356 oxide cells both constants were a median 2% above those of a method in VASP, whose static constant erred by about 25% against measured oxides. That one was 1.6 to 1.8 times too high for five of nine films with much La or Zr, and only 0.4 to 0.6 of the four highest measured constants, those of Nb₂O₅, SrTa₂O₆, LaLuO₃ and a bismuth borate.", "electronic_dielectric_constant": 2.16, "static_dielectric_constant": 3.73, "mean_born_charges_e": {"B": 2.24, "O": -1.57, "P": 3.44, "Si": 3.28}}, "run_times": ["r²SCAN+rVV10 relaxation, perturbation theory with a field and Allen–Feldman sums in our DFT code (101 atoms): 391 s on 16 vCPUs (AMD EPYC)."]}